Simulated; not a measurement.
{"formula": "YPuO5", "space_group": "C2/c", "property": "magnetic ordering temperature, exchange couplings and magnons", "method": {"name": "r²SCAN+U (U = 1 eV on Pu) fit to collinear orders' energies, with a classical Monte Carlo", "program": "The DFT code and UppASD 6.0.2", "known_error": "Our tests had too few crystals with such spins to give its error."}, "notes": ["The couplings are from the energies of collinear orders, with the relaxed crystal held. 19 runs were made, in cells of up to 28 atoms. The k-meshes have 24 to 48 points.", "The Curie–Weiss temperature is much rougher than an ordering temperature, and can have the wrong sign where couplings compete.", "With the same couplings, quantum spins S would have mean-field and Curie–Weiss temperatures (S + 1)/S times as large as these classical ones.", "With a U the couplings and magnons may still be too strong. Classical spins order too low, which can hide that in the temperature.", "The remaining notes are on the crystal's structure and ground state.", "With spin–orbit coupling a gap in r²SCAN+U is usually too narrow, so it needn't be nearer the real one than the gap without.", "r²SCAN+U can choose the wrong magnetic order, or give one to a crystal that really has none."], "caution": "Some of these results are doubtful; see the notes after them.", "structure": {"cell": {"a": 9.149, "b": 6.444, "c": 8.05, "beta": 116.21}, "sites": [["Y", "4e", 0, 0.4566, 0.25], ["Pu", "4a", 0, 0, 0], ["O", "4e", 0, 0.1096, 0.25], ["O", "8f", 0.0081, 0.3019, 0.9633], ["O", "8f", 0.2267, 0.013, 0.617]], "relaxed_in": "r²SCAN+U (U = 1 eV on Pu)", "starting_structure": "a calculated one from the Alexandria database"}, "values": {"neel_temperature_K": null}, "ground_state": {"method": "r²SCAN+U", "program": "dft", "energy_above_hull_meV_per_atom": 153, "magnetic_order": "antiferromagnetic"}, "notes_on_the_results": {"notes": ["Because of the f moments of Pu, none of the figures below is given as a value.", "They are fitted to E = −Σ J e·e over pairs of unit vectors, so a positive J favours parallel spins. There are 9 couplings, out to 8.0 Å, which take in those of longer bonds. Of the couplings, 2 are too small to tell from none, and taken as none. The fit has no separate term for one bond within that reach, at 7.99 Å, so its coupling is either missing or taken in by others. The fit misses the energies by 0.00 meV per spin, where those energies span 5.0 meV per spin. The spins are Pu 1.0 μB, by the orders' net moments. Spin–orbit coupling is left out, and the functional describes the f moments of Pu badly, so what follows may be far from the truth.", "The chief couplings in meV, each with the first atom's number of such neighbours and how their spins lie: Pu–Pu −1.13 (2 at 4.02 Å, opposed), +0.03 (2 at 5.59 Å, half opposed), +0.02 (4 at 5.59 Å, half opposed), +0.01 (2 at 5.59 Å, half opposed), −1.31 (2 at 6.44 Å, opposed), −0.16 (4 at 7.60 Å, parallel), +0.05 (2 at 8.05 Å, parallel).", "All of one atom's couplings add up to: Pu +4.36 meV. In such a sum each counts as positive where it favours this order. In the model, parallel spins lie 4.8 meV per spin above this order, with the structure held.", "This order isn't quite stable in the model, but cooling it in UppASD finds nothing that is lower by a thousandth of its energy.", "In a classical Monte Carlo (UppASD) it orders at 6.6 K, against 17 K in mean field. In one direction its order has next to no stiffness, since its layers or chains are hardly coupled or since couplings cancel, and a lone layer or chain of such spins never quite orders. So the Monte Carlo's figure is only an estimate: the temperature at which the order spreads across the finite sample that was simulated, or across one of its layers. Whether and where the real crystal orders would depend on its anisotropy and on quantum fluctuations, which are left out. The Curie–Weiss temperature is −20 K for these classical spins.", "Magnons, by UppASD's linear spin-wave theory without anisotropy: their band is 9.1 meV wide, and long waves travel at 6.0 km/s in the fastest direction. The long waves' speed in the slowest direction couldn't be settled.", "The remaining notes are on the crystal's structure and ground state.", "The ground state's moments on plutonium are the spins alone, without the orbital moments that spin–orbit coupling brings. The real moments on plutonium, and their order, may be quite different, or they may vanish."]}, "run_times": {"this_property": ["r²SCAN+U single point, 17 runs (28 atoms, spin-polarised): from 15 s to 73 s (both of those: 24 k-points) on 16 vCPUs, summing to 9.9 min.", "r²SCAN+U single point, 2 runs (14 atoms, 48 k-points, spin-polarised): 94 s to 1.8 min each on 4 vCPUs (Intel Xeon).", "UppASD, classical Heisenberg Monte Carlo temperature scan with the model's ground state and spin waves (4 spins and 36 couplings per cell, supercells of some thousands of spins): 52 s on 16 vCPUs (AMD EPYC).", "Together these used 3.1 vCPU-hours."]}}